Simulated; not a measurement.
{"subject": "A step of wet etching: the Si–N bond of SiCl(OH)₂–NHSiH₃, attacked in water by F⁻ with NH₄⁺, with 3 further water molecules", "context": "The cluster is a free molecule that stands for one site of nitride with leftover Cl, with no lattice to hold it. The etchant is met in ammonium fluoride. Clusters and etchants are crossed systematically, so this needn't be a workable etch, and one step's rate isn't a film's etch rate.", "cluster_smiles": "O[Si:1](O)(Cl)[NH:2][SiH3]", "etchant_smiles": "[F-:3].[NH4+]", "numbered_atoms": "1 is the centre, 2 leaves it, and 3 or an atom like it attacks. Protons on N, O, S and halogens are free to move, so the names are of the starting forms.", "total_charge": 0, "method": {"search": "A learned potential (OrbMol-v2), with a correction for the solvent that we fitted to DFT, searched at random for the complexes, intermediates and saddles, with protons passing directly or by way of the other molecules. It kept only paths on which the named etchant breaks the named bond, though a water may bind the centre too, and which leave the cluster's other bonds whole. So an attack by another of the molecules, on another bond or on a capping group may be faster. Most of that search ran on a quicker network that we taught to copy the potential, which then refined the lowest. All structures are closed shells, so no path by way of radicals, or of the solid's own electrons and holes, was searched.", "structures_and_vibrations": "B3LYP-D4 in PySCF, in a C-PCM continuum of water with SMD's radii (but at least 2 Å for metals), then converged the lowest candidates, followed each saddle downhill to both its ends by relaxations in short steps, and gave the vibrations, by differences of its forces. Its basis is def2-SVP on H to F, and def2-TZVP on heavier atoms without the main groups' f functions, with diffuse functions on N, chalcogens and halogens. Every structure, vibration and energy here is from DFT or beyond. ", "energies": "Final energies are single points by PySCF, in the def2-TZVPD basis with density fitting, in SMD's continuum of water at 25 °C, with SMD18's radii for Br and I and at least 2 Å for each metal. Elements past Kr have def2's scalar-relativistic core potentials, and there is no other relativity, no spin–orbit coupling and no counterpoise correction. The second continuum is C-PCM, with 1.2 times the van der Waals radii (1.32 Å for H, and at least 2.4 Å for metals) and no surface tensions. The values in a vacuum are on the same structures. There most ions with two or more negative charges don't bind their last electrons, which only the basis holds in. CCSD(T) is a composite estimate of its basis limit in a vacuum, with ωB97M-V's solvation energy added: Hartree–Fock in quadruple zeta, MP2's correlation extrapolated from triple and quadruple zeta (both by PySCF), and Psi4's DLPNO-CCSD(T) less its local MP2 in triple zeta, with its normal cut-offs, but for a tight one on pairs and looser ones on triples. The bases are jun-cc-pV(n+d)Z for H, B to F and Al to Cl, cc-pwCVnZ for the d block, and aug-cc-pwCVnZ less its highest diffuse shell for the heavier p block, with core potentials from Cu on. The d block's outer cores and the heavier p block's d shells are correlated, and other cores are frozen. On 14 small reactions of ours, the local approximation was 0.014 eV (0.6% of their mean size) from canonical CCSD(T) on average, and at most 0.04 eV (3%), and bound every complex a little too weakly.", "charges_and_bond_orders": "Charges, Wiberg's bond orders (both in intrinsic atomic orbitals) and frontier levels are ωB97M-V's in SMD. Atoms are numbered by their lines in that point's own structure, and angles are in degrees.", "free_energies": "A free energy adds to each method's energy the zero-point and thermal terms of a rigid rotor and harmonic oscillator, with Grimme's free-rotor entropy for soft modes, at 1 mol/L. Each state is the lowest arrangement that was found for it, with no symmetry number or entropy of conformers, so values are for one bond. Changes of conformer and of hydrogen bonds, the moves of protons away from an intermediate's centre or within the reactants' and products' complexes, and a metal's uptake of water are all taken to be fast.", "barriers_and_rates": "The barrier is the largest rise in free energy along the path, from the separate reactants, their complex, or any intermediate that is reached before that rise's top. B3LYP-D4, with estimated thermal terms, judges which minima off the path are so reached. But where such a minimum seemed deep enough to raise the barrier, and its way in lay within about 30 kJ/mol of that top, ωB97M-V at 25 °C settles it for all methods. Every method's barrier is along the path that is lowest by ωB97M-V, which needn't be its own lowest. Rates are Eyring's, with no tunnelling or recrossing. The continuum is that of pure water at 25 °C at every temperature, which is a rough stand-in for a hot or concentrated bath, and its own entropy is counted in the energy. Bringing molecules together costs a gas's entropy here, so a barrier from the separate reactants probably grows too fast with temperature, by roughly 15 kJ/mol in 100 K, and these rates give no reliable activation energy."}, "known_errors": "These calculations missed their check against measurements, in every method. On 31 measured rates of molecules in water, ωB97M-V's barriers are 13 kJ/mol (17%) off on average, which is over a hundredfold in rate. It orders 49 of 53 clearly different pairs of molecules' rates rightly, but its differences are about as far off as the measured ones are large. Against 19 etch rates of Si, Ge and their compounds, each taken as one site's barrier, it's 27 kJ/mol (30%) off, and orders only 16 of 21 clear pairs rightly, so it doesn't predict selectivities. Its 22 activation energies are 30 kJ/mol (51%) too low on average. No molecule tested an oxidation, fluoride's attack on Si, or any bond of Si or Ge but Si–O, and nothing tested HfO₂, ZrO₂, a low-k film or any III–V compound but AlN. For Si–N bonds, ωB97M-V's barriers are 38 kJ/mol (40%) too low on average against six etch rates of silicon nitride, and they wrongly make it faster than silica in dilute HF. In our own tests, three new searches in place of the one, with an earlier and less thorough way of following them up, moved 102 barriers by 4 kJ/mol (6%) on average, 13 of them by over 10, and by at most 26. Converging and vibrating the structures again in a triple-zeta basis on every atom moved 21 smaller cases' barriers by 1.2 kJ/mol (1.4%) on average, and by at most 4. The forces leave out the grid's response. Adding it, on a finer grid, moved 34 structures' free energies by 0.3 kJ/mol on average (0.4% of a typical barrier), and by at most 3.", "separate_reactants": {"about": "The zero of every level is the cluster alone at 1 mol/L, and the etchant together with its waters at 1 mol/L, each in the continuum. That leaves out the coming together of F⁻ and NH₄⁺ from a dilute bath, whose free energy is −6 kJ/mol by ωB97M-V at 1 mol/L, from three waters round each. The etchant's waters are arranged as in a further search, for forms with fewer hydrogen bonds, whose softer vibrations lower the free energy. ", "cluster": {"centre": "Si2", "centre's_charge": 1.75, "centre's_neighbours": [{"atoms": "Si2–N5", "group": "NH(Si), which leaves", "length_ang": 1.688, "bond_order": 0.81, "charge": -1.21, "hydrogen_bonds_accepted": 0}, {"atoms": "Si2–O1", "group": "OH", "length_ang": 1.632, "bond_order": 0.75, "charge": -0.9, "hydrogen_bonds_accepted": 0, "angle_from_the_leaving_atom": 106}, {"atoms": "Si2–O3", "group": "OH", "length_ang": 1.631, "bond_order": 0.77, "charge": -0.9, "hydrogen_bonds_accepted": 0, "angle_from_the_leaving_atom": 108}, {"atoms": "Si2–Cl4", "group": "Cl", "length_ang": 2.092, "bond_order": 0.81, "charge": -0.4, "hydrogen_bonds_accepted": 0, "angle_from_the_leaving_atom": 114}], "highest_filled_eV": -10.104, "lowest_empty_eV": 0.615}, "etchant_with_its_waters": {"molecules": "F⁻ + NH₄⁺ + 3 H₂O", "highest_filled_eV": -11.274, "imaginary_modes_counted_as_real_per_cm": ["50i", "33i", "23i", "15i"]}}, "mechanism": "associative: the centre takes a new group, and the bond breaks afterwards", "lowest_path_found": [{"point": "the reactants' complex", "molecules": "Si₂H₆NO₂Cl + F⁻ + NH₄⁺ + 3 H₂O", "free_energy_at_25_C_kJ_per_mol": {"ωB97M-V": 20.1, "PBE0-D3(BJ)": 11.1, "r²SCAN-D4": 10.2, "LC-ωPBE-D3(BJ)": 21.5, "ωB97M-V in C-PCM": 11.2}, "energy_without_thermal_terms_by_ωB97M-V_kJ_per_mol": -58.2, "centre": "Si2", "centre's_charge": 1.72, "centre's_neighbours": [{"atoms": "Si2–N5", "group": "NH(Si), which leaves", "length_ang": 1.697, "bond_order": 0.8, "charge": -1.2, "hydrogen_bonds_accepted": 0}, {"atoms": "Si2–O1", "group": "OH", "length_ang": 1.631, "bond_order": 0.76, "charge": -0.91, "hydrogen_bonds_accepted": 1, "angle_from_the_leaving_atom": 110}, {"atoms": "Si2–O3", "group": "OH", "length_ang": 1.616, "bond_order": 0.8, "charge": -0.95, "hydrogen_bonds_accepted": 0, "angle_from_the_leaving_atom": 106}, {"atoms": "Si2–Cl4", "group": "Cl", "length_ang": 2.106, "bond_order": 0.79, "charge": -0.41, "hydrogen_bonds_accepted": 0, "angle_from_the_leaving_atom": 111}]}, {"point": "saddle 1", "what": "Between the two ends of its descents, Si2–F7 forms.", "unstable_mode_per_cm": "126i", "that_mode_mostly_changes": ["Si2–F7"], "free_energy_at_25_C_kJ_per_mol": {"ωB97M-V": 39.9, "PBE0-D3(BJ)": 42.6, "r²SCAN-D4": 38.3, "LC-ωPBE-D3(BJ)": 47.4, "ωB97M-V in C-PCM": 32.8}, "energy_without_thermal_terms_by_ωB97M-V_kJ_per_mol": -44.4, "centre": "Si2", "centre's_charge": 1.72, "centre's_neighbours": [{"atoms": "Si2–N5", "group": "NH(Si), which leaves", "length_ang": 1.705, "bond_order": 0.79, "charge": -1.19, "hydrogen_bonds_accepted": 0}, {"atoms": "Si2–O1", "group": "OH", "length_ang": 1.633, "bond_order": 0.78, "charge": -0.92, "hydrogen_bonds_accepted": 0, "angle_from_the_leaving_atom": 119}, {"atoms": "Si2–O3", "group": "OH", "length_ang": 1.66, "bond_order": 0.7, "charge": -0.88, "hydrogen_bonds_accepted": 1, "angle_from_the_leaving_atom": 118}, {"atoms": "Si2–Cl4", "group": "Cl", "length_ang": 2.125, "bond_order": 0.76, "charge": -0.44, "hydrogen_bonds_accepted": 0, "angle_from_the_leaving_atom": 102}, {"atoms": "Si2–F7", "group": "F", "length_ang": 2.399, "bond_order": 0.13, "charge": -0.66, "hydrogen_bonds_accepted": 2, "angle_from_the_leaving_atom": 79}]}, {"point": "intermediate 1", "what": "an adduct", "molecules": "Si₂H₆NO₂ClF⁻ + NH₄⁺ + 3 H₂O", "free_energy_at_25_C_kJ_per_mol": {"ωB97M-V": -1.6, "PBE0-D3(BJ)": 0.5, "r²SCAN-D4": 0.2, "LC-ωPBE-D3(BJ)": 8.0, "ωB97M-V in C-PCM": -13.5}, "energy_without_thermal_terms_by_ωB97M-V_kJ_per_mol": -84.3, "centre": "Si2", "centre's_charge": 1.8, "centre's_neighbours": [{"atoms": "Si2–N5", "group": "NH(Si), which leaves", "length_ang": 1.734, "bond_order": 0.74, "charge": -1.19, "hydrogen_bonds_accepted": 1}, {"atoms": "Si2–O1", "group": "OH", "length_ang": 1.672, "bond_order": 0.69, "charge": -0.88, "hydrogen_bonds_accepted": 1, "angle_from_the_leaving_atom": 119}, {"atoms": "Si2–O3", "group": "OH", "length_ang": 1.658, "bond_order": 0.74, "charge": -0.91, "hydrogen_bonds_accepted": 0, "angle_from_the_leaving_atom": 122}, {"atoms": "Si2–Cl4", "group": "Cl", "length_ang": 2.429, "bond_order": 0.44, "charge": -0.6, "hydrogen_bonds_accepted": 0, "angle_from_the_leaving_atom": 88}, {"atoms": "Si2–F7", "group": "F", "length_ang": 1.704, "bond_order": 0.49, "charge": -0.61, "hydrogen_bonds_accepted": 1, "angle_from_the_leaving_atom": 94}], "imaginary_modes_counted_as_real_per_cm": ["4i"]}, {"point": "saddle 2", "what": "Between the two ends of its descents, H14 moves from O11 to N5.", "unstable_mode_per_cm": "937i", "that_mode_mostly_changes": ["O11–H14", "N5–H14"], "free_energy_at_25_C_kJ_per_mol": {"ωB97M-V": 64.5, "PBE0-D3(BJ)": 56.2, "r²SCAN-D4": 48.3, "LC-ωPBE-D3(BJ)": 66.5, "ωB97M-V in C-PCM": 51.9}, "energy_without_thermal_terms_by_ωB97M-V_kJ_per_mol": -17.8, "centre": "Si2", "centre's_charge": 1.74, "centre's_neighbours": [{"atoms": "Si2–N5", "group": "NH₂(Si), which leaves", "length_ang": 1.892, "bond_order": 0.52, "charge": -1.04, "hydrogen_bonds_accepted": 0}, {"atoms": "Si2–O1", "group": "OH", "length_ang": 1.677, "bond_order": 0.7, "charge": -0.9, "hydrogen_bonds_accepted": 0, "angle_from_the_leaving_atom": 86}, {"atoms": "Si2–O3", "group": "OH", "length_ang": 1.664, "bond_order": 0.71, "charge": -0.89, "hydrogen_bonds_accepted": 1, "angle_from_the_leaving_atom": 95}, {"atoms": "Si2–Cl4", "group": "Cl", "length_ang": 2.17, "bond_order": 0.72, "charge": -0.45, "hydrogen_bonds_accepted": 0, "angle_from_the_leaving_atom": 90}, {"atoms": "Si2–F7", "group": "F", "length_ang": 1.704, "bond_order": 0.51, "charge": -0.64, "hydrogen_bonds_accepted": 0, "angle_from_the_leaving_atom": 176}], "other_changing_bonds": [{"atoms": "N5–H14", "length_ang": 1.241, "bond_order": 0.48}, {"atoms": "O11–H14", "length_ang": 1.287, "bond_order": 0.37}]}, {"point": "intermediate 2", "what": "an adduct", "molecules": "Si₂H₇NO₂ClF + NH₃ + 3 H₂O", "free_energy_at_25_C_kJ_per_mol": {"ωB97M-V": 22.5, "PBE0-D3(BJ)": 23.5, "r²SCAN-D4": 18.2, "LC-ωPBE-D3(BJ)": 31.7, "ωB97M-V in C-PCM": 12.5}, "energy_without_thermal_terms_by_ωB97M-V_kJ_per_mol": -59.6, "centre": "Si2", "centre's_charge": 1.79, "centre's_neighbours": [{"atoms": "Si2–N5", "group": "NH₂(Si), which leaves", "length_ang": 1.946, "bond_order": 0.45, "charge": -0.94, "hydrogen_bonds_accepted": 0}, {"atoms": "Si2–O1", "group": "OH", "length_ang": 1.661, "bond_order": 0.72, "charge": -0.88, "hydrogen_bonds_accepted": 1, "angle_from_the_leaving_atom": 88}, {"atoms": "Si2–O3", "group": "OH", "length_ang": 1.623, "bond_order": 0.79, "charge": -0.92, "hydrogen_bonds_accepted": 1, "angle_from_the_leaving_atom": 91}, {"atoms": "Si2–Cl4", "group": "Cl", "length_ang": 2.305, "bond_order": 0.59, "charge": -0.55, "hydrogen_bonds_accepted": 0, "angle_from_the_leaving_atom": 174}, {"atoms": "Si2–F7", "group": "F", "length_ang": 1.636, "bond_order": 0.58, "charge": -0.59, "hydrogen_bonds_accepted": 0, "angle_from_the_leaving_atom": 88}]}, {"point": "saddle 3", "what": "Between the two ends of its descents, H20 moves from O3 to N8.", "unstable_mode_per_cm": "594i", "that_mode_mostly_changes": ["N8–H20", "O3–H20"], "free_energy_at_25_C_kJ_per_mol": {"ωB97M-V": 29.0, "PBE0-D3(BJ)": 27.6, "r²SCAN-D4": 19.0, "LC-ωPBE-D3(BJ)": 36.3, "ωB97M-V in C-PCM": 20.7}, "energy_without_thermal_terms_by_ωB97M-V_kJ_per_mol": -43.8, "centre": "Si2", "centre's_charge": 1.77, "centre's_neighbours": [{"atoms": "Si2–N5", "group": "NH₂(Si), which leaves", "length_ang": 2.044, "bond_order": 0.39, "charge": -0.94, "hydrogen_bonds_accepted": 0}, {"atoms": "Si2–O1", "group": "OH", "length_ang": 1.641, "bond_order": 0.75, "charge": -0.93, "hydrogen_bonds_accepted": 0, "angle_from_the_leaving_atom": 91}, {"atoms": "Si2–O3", "group": "OH", "length_ang": 1.623, "bond_order": 0.8, "charge": -0.94, "hydrogen_bonds_accepted": 2, "angle_from_the_leaving_atom": 89}, {"atoms": "Si2–Cl4", "group": "Cl", "length_ang": 2.27, "bond_order": 0.62, "charge": -0.54, "hydrogen_bonds_accepted": 0, "angle_from_the_leaving_atom": 172}, {"atoms": "Si2–F7", "group": "F", "length_ang": 1.639, "bond_order": 0.58, "charge": -0.59, "hydrogen_bonds_accepted": 0, "angle_from_the_leaving_atom": 84}], "other_changing_bonds": [{"atoms": "O3–H20", "length_ang": 1.157, "bond_order": 0.47}, {"atoms": "N8–H20", "length_ang": 1.35, "bond_order": 0.38}]}, {"point": "intermediate 3", "what": "an adduct", "molecules": "Si₂H₆NO₂ClF⁻ + NH₄⁺ + 3 H₂O", "free_energy_at_25_C_kJ_per_mol": {"ωB97M-V": 23.4, "PBE0-D3(BJ)": 23.7, "r²SCAN-D4": 17.1, "LC-ωPBE-D3(BJ)": 31.9, "ωB97M-V in C-PCM": 15.9}, "energy_without_thermal_terms_by_ωB97M-V_kJ_per_mol": -59.4, "centre": "Si2", "centre's_charge": 1.79, "centre's_neighbours": [{"atoms": "Si2–N5", "group": "NH₂(Si), which leaves", "length_ang": 1.968, "bond_order": 0.42, "charge": -0.94, "hydrogen_bonds_accepted": 0}, {"atoms": "Si2–O1", "group": "OH", "length_ang": 1.656, "bond_order": 0.73, "charge": -0.91, "hydrogen_bonds_accepted": 0, "angle_from_the_leaving_atom": 88}, {"atoms": "Si2–O3", "group": "O", "length_ang": 1.584, "bond_order": 0.92, "charge": -1.04, "hydrogen_bonds_accepted": 3, "angle_from_the_leaving_atom": 95}, {"atoms": "Si2–Cl4", "group": "Cl", "length_ang": 2.437, "bond_order": 0.47, "charge": -0.64, "hydrogen_bonds_accepted": 0, "angle_from_the_leaving_atom": 172}, {"atoms": "Si2–F7", "group": "F", "length_ang": 1.636, "bond_order": 0.57, "charge": -0.59, "hydrogen_bonds_accepted": 0, "angle_from_the_leaving_atom": 88}]}, {"point": "saddle 4", "what": "Between the two ends of its descents, Si2–N5 breaks.", "unstable_mode_per_cm": "175i", "that_mode_mostly_changes": ["Si2–N5"], "free_energy_at_25_C_kJ_per_mol": {"ωB97M-V": 32.3, "PBE0-D3(BJ)": 33.5, "r²SCAN-D4": 26.0, "LC-ωPBE-D3(BJ)": 42.7, "ωB97M-V in C-PCM": 26.0}, "energy_without_thermal_terms_by_ωB97M-V_kJ_per_mol": -47.1, "centre": "Si2", "centre's_charge": 1.77, "centre's_neighbours": [{"atoms": "Si2–N5", "group": "NH₂(Si), which leaves", "length_ang": 2.446, "bond_order": 0.19, "charge": -0.97, "hydrogen_bonds_accepted": 0}, {"atoms": "Si2–O1", "group": "OH", "length_ang": 1.649, "bond_order": 0.74, "charge": -0.91, "hydrogen_bonds_accepted": 0, "angle_from_the_leaving_atom": 79}, {"atoms": "Si2–O3", "group": "O", "length_ang": 1.576, "bond_order": 0.95, "charge": -1.04, "hydrogen_bonds_accepted": 3, "angle_from_the_leaving_atom": 86}, {"atoms": "Si2–Cl4", "group": "Cl", "length_ang": 2.201, "bond_order": 0.68, "charge": -0.5, "hydrogen_bonds_accepted": 0, "angle_from_the_leaving_atom": 172}, {"atoms": "Si2–F7", "group": "F", "length_ang": 1.624, "bond_order": 0.59, "charge": -0.59, "hydrogen_bonds_accepted": 0, "angle_from_the_leaving_atom": 80}], "other_imaginary_modes_counted_as_real_per_cm": ["57i"]}, {"point": "the products' complex", "molecules": "SiHO₂ClF⁻ + SiH₅N + NH₄⁺ + 3 H₂O", "free_energy_at_25_C_kJ_per_mol": {"ωB97M-V": -1.6, "PBE0-D3(BJ)": -9.2, "r²SCAN-D4": -13.4, "LC-ωPBE-D3(BJ)": 4.0, "ωB97M-V in C-PCM": -8.9}, "energy_without_thermal_terms_by_ωB97M-V_kJ_per_mol": -75.9, "centre": "Si2", "centre's_charge": 1.78, "centre's_neighbours": [{"atoms": "Si2–N5", "group": "NH₂(Si), which leaves", "length_ang": 3.731, "bond_order": 0, "charge": -0.99, "hydrogen_bonds_accepted": 1}, {"atoms": "Si2–O1", "group": "OH", "length_ang": 1.621, "bond_order": 0.78, "charge": -0.95, "hydrogen_bonds_accepted": 0}, {"atoms": "Si2–O3", "group": "O", "length_ang": 1.573, "bond_order": 0.96, "charge": -1.05, "hydrogen_bonds_accepted": 3}, {"atoms": "Si2–Cl4", "group": "Cl", "length_ang": 2.096, "bond_order": 0.79, "charge": -0.42, "hydrogen_bonds_accepted": 0}, {"atoms": "Si2–F7", "group": "F", "length_ang": 1.62, "bond_order": 0.6, "charge": -0.59, "hydrogen_bonds_accepted": 0}]}], "barrier": {"at_25_C_kJ_per_mol": {"ωB97M-V": 66.1, "PBE0-D3(BJ)": 56.2, "r²SCAN-D4": 48.3, "LC-ωPBE-D3(BJ)": 66.5, "ωB97M-V in C-PCM": 65.3}, "range_over_the_methods_kJ_per_mol": 18.2, "that_range_as_percent_of_ωB97M-V's_barrier": 28, "by_ωB97M-V_it_runs": "from intermediate 1 to saddle 2", "its_parts_by_ωB97M-V_kJ_per_mol": {"energy_in_a_vacuum": 52.5, "the_continuum": 14.0, "zero_point_energy": -8.3, "thermal_enthalpy": -5.4, "minus_T_times_entropy": 13.3}, "the_same_rise_by_the_structures'_B3LYP-D4_kJ_per_mol": 57.6}, "rates": [{"celsius": 25, "barrier_by_ωB97M-V_kJ_per_mol": 66.1, "log10_of_the_rate_per_second_with_1_mol_per_L_of_etchant_with_its_parts_together": {"ωB97M-V": 1.2, "PBE0-D3(BJ)": 2.9, "r²SCAN-D4": 4.3, "LC-ωPBE-D3(BJ)": 1.1, "ωB97M-V in C-PCM": 1.3}}, {"celsius": 80, "barrier_by_ωB97M-V_kJ_per_mol": 78.5, "log10_of_the_rate_per_second_with_1_mol_per_L_of_etchant_with_its_parts_together": {"ωB97M-V": 1.3, "PBE0-D3(BJ)": 2.5, "r²SCAN-D4": 3.7, "LC-ωPBE-D3(BJ)": 1.0, "ωB97M-V in C-PCM": 2.9}}], "net_reaction": {"about": "That bond's reaction with the neutral reagent, between separate molecules in the continuum with no explicit water, each at 1 mol/L but for water, which is pure. Against eight measured equilibria, ωB97M-V's net reactions are 28 kJ/mol (109%) too favourable for the four in which HF replaces a borate's OH, and 6 (47%) off on average for the rest. Against the NBS tables (Wagman et al., J. Phys. Chem. Ref. Data 11, Suppl. 2, 1982), ωB97M-V in SMD hydrates a lone HF 14 kJ/mol (43%) too weakly, and a water 4 kJ/mol (16%) too strongly, which by itself makes the side with HF too high.", "smiles": "F + O[Si](O)(Cl)N[SiH3] >> N[SiH3] + O[Si](O)(F)Cl", "free_energy_at_25_C_kJ_per_mol": {"ωB97M-V": -61.2, "PBE0-D3(BJ)": -57.0, "r²SCAN-D4": -66.9, "LC-ωPBE-D3(BJ)": -55.8, "CCSD(T)": -60.9, "ωB97M-V in C-PCM": -62.5}, "energy_without_thermal_terms_by_ωB97M-V_kJ_per_mol": -55.2}, "other_saddles_or_held_points": {"about": "These are the structures' own B3LYP-D4 energies, with no thermal terms, above the reactants' complex. None is on the paths above.", "list": [{"between": ["the reactants' complex", "intermediate 3"], "is_a_saddle": true, "energy_kJ_per_mol": 75.7, "changing_bonds_ang": ["Si–F 2.40"]}]}, "starts_in_the_search": 9885, "series": ["Si(OH)₂R–NHSiH₃, in which what changes is the group R on the centre", "SiCl(OH)₂–NHSiH₃ with each etchant"], "structures_ang": {"the separate cluster": ["O 1.765 0.213 0.268", "Si 0.550 0.442 -0.798", "O 0.817 -0.125 -2.304", "Cl 0.283 2.509 -0.977", "N -0.790 -0.360 -0.156", "Si -1.158 -0.735 1.505", "H 2.536 0.800 0.277", "H 1.335 0.393 -2.939", "H -1.511 -0.622 -0.831", "H -2.620 -0.955 1.602", "H -0.752 0.394 2.377", "H -0.455 -1.956 1.975"], "the reactants' complex": ["O -0.704 0.479 -1.182", "Si 0.841 -0.036 -1.274", "O 1.374 -0.860 0.010", "Cl 1.999 1.712 -1.470", "N 1.043 -1.054 -2.616", "Si 1.874 -2.578 -2.712", "F 1.019 0.081 2.297", "N -1.621 -0.111 2.455", "O -1.333 2.534 0.321", "O 0.770 2.655 2.020", "O -2.524 -1.242 0.009", "H -0.934 1.295 -0.637", "H 1.259 -0.480 0.948", "H 0.666 -0.710 -3.501", "H 3.281 -2.466 -2.252", "H 1.853 -2.998 -4.133", "H 1.215 -3.621 -1.886", "H -1.980 -0.589 1.596", "H -0.563 -0.055 2.422", "H -2.010 0.837 2.496", "H -1.920 -0.628 3.287", "H -0.563 2.655 0.940", "H -1.393 3.362 -0.180", "H 1.555 2.999 1.566", "H 0.942 1.680 2.138", "H -1.905 -0.702 -0.534", "H -2.242 -2.159 -0.128"], "saddle 1": ["O 2.642 -0.369 1.746", "Si 1.010 -0.416 1.787", "O 0.284 1.077 1.736", "Cl 0.693 -0.821 3.850", "N 0.203 -1.724 1.050", "Si -0.055 -2.146 -0.614", "F 1.158 0.183 -0.531", "N -0.528 1.504 -2.096", "O -3.032 1.268 -0.838", "O -2.503 1.002 1.838", "O 3.673 -0.273 -0.807", "H 3.098 -0.375 0.869", "H -0.570 1.074 -3.025", "H -0.156 -2.415 1.708", "H -0.738 -3.470 -0.541", "H -0.977 -1.250 -1.351", "H 1.180 -2.353 -1.406", "H 0.172 0.987 -1.496", "H -1.476 1.457 -1.648", "H 0.398 1.477 0.857", "H -0.244 2.484 -2.199", "H -3.616 2.035 -0.933", "H -1.520 1.024 1.874", "H -2.742 0.116 2.148", "H -2.881 1.176 0.137", "H 3.823 -1.152 -1.187", "H 2.702 -0.099 -0.926"], "intermediate 1": ["O 1.581 -0.359 1.046", "Si 1.112 -1.416 -0.162", "O 2.063 -2.739 -0.466", "Cl 0.075 -2.695 1.624", "N -0.463 -1.241 -0.868", "Si -1.840 -2.311 -0.841", "F 1.887 -0.515 -1.383", "N -1.472 1.103 0.813", "O 0.071 0.554 3.163", "O -0.264 3.306 -0.450", "O 1.122 1.946 -2.377", "H 2.095 0.396 0.718", "H 1.878 -3.493 0.112", "H -0.415 -0.718 -1.746", "H -2.724 -2.084 0.326", "H -1.492 -3.749 -0.922", "H -2.616 -1.962 -2.063", "H -1.208 0.288 0.225", "H -1.074 1.969 0.376", "H -2.492 1.173 0.877", "H -1.057 0.975 1.760", "H 0.689 0.150 2.509", "H 0.533 1.341 3.490", "H 0.369 3.749 0.136", "H 0.291 2.856 -1.135", "H 1.440 1.084 -2.042", "H 1.911 2.390 -2.721"], "saddle 2": ["O -0.590 1.223 1.485", "Si -0.659 -0.450 1.562", "O -1.141 -1.418 0.298", "Cl -0.147 -1.525 3.377", "N 1.162 -0.425 1.048", "Si 2.258 0.693 1.887", "F -2.269 -0.379 2.113", "N -0.919 1.730 -1.654", "O -2.996 -0.226 -1.338", "O 0.465 -2.316 -1.724", "O 1.240 0.169 -1.407", "H -1.399 1.670 1.774", "H -0.488 -1.781 -0.349", "H 1.227 -0.111 -0.151", "H 1.838 0.965 3.277", "H 3.604 0.069 1.902", "H 2.321 1.957 1.121", "H -1.735 1.080 -1.642", "H -0.945 2.305 -2.502", "H 1.545 -1.375 1.080", "H -0.970 2.338 -0.831", "H -2.407 -0.754 -0.746", "H -3.154 -0.793 -2.108", "H 1.179 -2.917 -1.464", "H 0.882 -1.404 -1.750", "H 2.109 0.521 -1.649", "H -0.011 1.156 -1.609"], "intermediate 2": ["O -0.909 2.209 0.754", "Si 0.205 1.048 1.164", "O -0.025 -0.548 0.978", "Cl -0.546 1.073 3.343", "N 0.914 1.198 -0.642", "Si 2.560 0.520 -0.969", "F 1.664 1.552 1.706", "N -0.964 -2.246 2.717", "O -0.800 -0.105 -2.711", "O -2.503 1.831 -1.595", "O -0.190 -2.240 -1.153", "H -1.492 2.482 1.480", "H -0.321 -0.091 -3.553", "H 0.239 0.782 -1.314", "H 2.626 0.211 -2.413", "H 2.728 -0.701 -0.161", "H 3.539 1.561 -0.605", "H -1.000 -3.194 2.334", "H -1.913 -2.005 3.014", "H -0.408 -1.177 1.725", "H -0.393 -2.285 3.564", "H -0.580 -0.970 -2.281", "H 0.921 2.198 -0.885", "H -1.999 2.024 -0.780", "H -1.960 1.150 -2.045", "H 0.685 -2.629 -1.305", "H -0.078 -1.650 -0.367"], "saddle 3": ["O -1.300 1.831 0.280", "Si -0.017 0.996 0.873", "O 0.005 -0.625 0.942", "Cl -0.708 1.295 3.014", "N 0.822 0.877 -0.987", "Si 1.509 2.376 -1.702", "F 1.327 1.860 1.238", "N -0.671 -2.072 2.871", "O 2.197 -1.843 -0.149", "O -2.402 0.747 -1.960", "O -1.528 -1.721 -1.085", "H -1.662 1.545 -0.597", "H 1.415 -1.478 0.331", "H 1.556 0.156 -0.922", "H 1.535 2.219 -3.174", "H 2.877 2.530 -1.173", "H 0.646 3.512 -1.325", "H -0.585 -3.061 2.623", "H -1.640 -1.904 3.151", "H -0.318 -1.254 1.858", "H -0.085 -1.905 3.693", "H 2.938 -1.727 0.465", "H 0.125 0.464 -1.619", "H -2.133 -0.188 -1.774", "H -2.025 0.955 -2.828", "H -0.934 -2.185 -1.693", "H -0.945 -1.401 -0.354"], "intermediate 3": ["O 1.456 -1.961 1.878", "Si 1.197 -0.438 1.281", "O -0.067 0.038 0.453", "Cl 0.161 0.115 3.416", "N 2.264 -0.941 -0.294", "Si 2.933 0.403 -1.305", "F 2.343 0.668 1.651", "N -2.590 0.110 1.297", "O -0.488 2.658 -0.040", "O -3.510 -0.255 -1.391", "O -0.852 -0.638 -1.964", "H 1.070 -2.099 2.757", "H 0.255 2.963 -0.579", "H 3.034 -1.552 0.009", "H 3.174 -0.137 -2.661", "H 1.940 1.491 -1.340", "H 4.196 0.823 -0.670", "H -3.110 -0.025 0.404", "H -2.835 1.013 1.713", "H -1.543 0.080 1.069", "H -2.829 -0.634 1.958", "H -0.286 1.702 0.141", "H 1.664 -1.546 -0.868", "H -3.991 -1.070 -1.597", "H -2.578 -0.422 -1.687", "H -0.508 0.034 -2.571", "H -0.501 -0.380 -1.060"], "saddle 4": ["O 1.421 -1.979 1.817", "Si 1.062 -0.394 1.539", "O -0.092 0.084 0.577", "Cl 0.199 0.051 3.514", "N 2.312 -0.952 -0.488", "Si 2.986 0.420 -1.352", "F 2.343 0.586 1.730", "N -2.674 0.220 1.279", "O -0.435 2.684 -0.064", "O -3.497 -0.359 -1.388", "O -0.817 -0.707 -1.833", "H 1.122 -2.323 2.673", "H 0.271 2.911 -0.686", "H 3.018 -1.630 -0.190", "H 3.373 0.078 -2.747", "H 1.976 1.500 -1.402", "H 4.190 0.868 -0.617", "H -3.155 0.009 0.378", "H -2.934 1.157 1.603", "H -1.622 0.170 1.099", "H -2.947 -0.465 1.990", "H -0.261 1.734 0.169", "H 1.606 -1.470 -1.017", "H -3.947 -1.203 -1.546", "H -2.550 -0.519 -1.640", "H -0.462 -0.063 -2.463", "H -0.486 -0.407 -0.936"], "the products' complex": ["O 2.387 0.419 0.609", "Si 1.555 -0.502 1.652", "O 0.002 -0.265 1.738", "Cl 1.977 -2.516 1.251", "N 1.332 0.704 -1.872", "Si 1.419 -0.810 -2.744", "F 2.300 -0.257 3.070", "N -0.975 2.089 0.829", "O -1.529 -1.181 3.754", "O -1.789 0.876 -1.603", "O -1.665 -1.370 -0.069", "H 1.993 0.541 -0.319", "H -0.957 -0.854 3.010", "H 0.374 1.045 -1.743", "H 2.847 -1.198 -2.828", "H 0.660 -1.819 -1.971", "H 0.861 -0.744 -4.121", "H -0.578 1.204 1.268", "H -1.349 1.831 -0.110", "H -0.236 2.792 0.726", "H -1.724 2.475 1.412", "H -2.080 -1.869 3.352", "H 1.880 1.465 -2.282", "H -2.679 1.024 -1.954", "H -1.825 0.003 -1.132", "H -1.177 -2.069 -0.529", "H -1.025 -1.013 0.606"]}, "run_times": ["search by a learned potential (OrbMol-v2) plus a model of solvation (27 atoms): 606 s on 32 vCPUs (Intel Xeon).", "convergence of saddles, with the descents to their ends, by B3LYP-D4 in C-PCM water, in PySCF, 6 runs (27 atoms): 429 to 869 s each on 8 vCPUs (AMD EPYC, Intel Xeon).", "relaxation of the lowest candidates by B3LYP-D4 in C-PCM water, in PySCF, 6 runs (27 atoms): 114 to 1,611 s each on 8 vCPUs (AMD EPYC, Intel Xeon).", "vibrations by B3LYP-D4 in C-PCM water, in PySCF, 9 runs (27 atoms): 796 to 1,821 s each on 16 vCPUs (AMD EPYC, Intel Xeon).", "def2-TZVPD single points in PySCF, in four functionals in SMD water, and in ωB97M-V also in C-PCM and a vacuum, 17 runs (2 to 27 atoms): 11 to 1,328 s each on 4 vCPUs (AMD EPYC).", "search by a learned potential (OrbMol-v2) plus a model of solvation, 2 runs (12 to 15 atoms): 106 to 397 s each on 16 vCPUs (AMD EPYC).", "relaxation of the lowest candidates by B3LYP-D4 in C-PCM water, in PySCF, 5 runs (2 to 15 atoms): 12 to 201 s each on 4 vCPUs (AMD EPYC).", "vibrations by B3LYP-D4 in C-PCM water, in PySCF, 5 runs (2 to 15 atoms): 7 to 288 s each on 4 vCPUs (AMD EPYC, Intel Xeon).", "search by a learned potential (OrbMol-v2) plus a model of solvation, 3 runs (2 to 7 atoms): 11 to 127 s each on 4 vCPUs (AMD EPYC)."]}